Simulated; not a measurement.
{"formula": "LiBaPuSe3", "space_group": "Cmcm", "property": "magnetic ordering temperature, exchange couplings and magnons", "method": {"name": "r²SCAN+rVV10 fit to collinear orders' energies, with a classical Monte Carlo", "program": "The DFT code and UppASD 6.0.2", "known_error": "Our tests had too few crystals with such spins to give its error."}, "notes": ["These values belong to the calculated collinear order, which may well not be the real one, and another order would have others.", "The couplings are from the energies of collinear orders, with the relaxed crystal held. 12 runs were made, in cells of up to 24 atoms. The k-meshes have 32 to 81 points. The order's distortion, which is averaged out of the structure, is left out of these runs too. It lowers the calculated order, so the model can understate that order's stability and its ordering temperature.", "The Curie–Weiss temperature is much rougher than an ordering temperature, and can have the wrong sign where couplings compete.", "With the same couplings, quantum spins S would have mean-field and Curie–Weiss temperatures (S + 1)/S times as large as these classical ones.", "The remaining notes are on the crystal's structure and ground state.", "A partly filled 5f shell has several states in r²SCAN, and a calculation can end in one that is up to 0.1 eV per atom above the lowest, with another gap and another ranking of the magnetic orders.", "r²SCAN puts the filled 5f levels of plutonium too high and the empty ones too low, so the real gap may be much wider than r²SCAN's.", "With spin–orbit coupling a gap in r²SCAN+rVV10 is usually too narrow, so it needn't be nearer the real one than the gap without.", "r²SCAN+rVV10 can choose the wrong magnetic order, or give one to a crystal that really has none."], "caution": "Some of these results are doubtful; see the notes after them.", "structure": {"cell": {"a": 4.323, "b": 13.867, "c": 10.874}, "sites": [["Li", "4c", 0, 0.4717, 0.25], ["Ba", "4c", 0, 0.7468, 0.25], ["Pu", "4a", 0, 0, 0], ["Se", "4c", 0, 0.0701, 0.25], ["Se", "8f", 0, 0.365, 0.0629]], "relaxed_in": "r²SCAN+rVV10", "starting_structure": "a calculated one from the Open Quantum Materials Database"}, "values": {"neel_temperature_K": null}, "ground_state": {"method": "r²SCAN+rVV10", "program": "dft", "energy_above_hull_meV_per_atom": 0, "magnetic_order": "antiferromagnetic"}, "notes_on_the_results": {"notes": ["The fit is too poor for any of the figures below to be given as a value. Such a misfit comes from couplings of more than two spins, from orbitals that are filled differently in different orders, or from longer couplings than could be fitted.", "They are fitted to E = −Σ J e·e over pairs of unit vectors, so a positive J favours parallel spins. There are 4 couplings, out to 7.3 Å, which take in those of longer bonds. Of the couplings, 1 is too small to tell from none, and taken as none. The model lacks a coupling between spins two steps apart along a row of neighbours, at 8.6 Å, which no order in a merely doubled cell can show. The fit misses the energies by 1.2 meV per spin, where those energies span 12 meV per spin. The spins are Pu 5.0 μB, by the orders' net moments. Spin–orbit coupling is left out, and the functional describes the f moments of Pu badly, so what follows may be far from the truth.", "The chief couplings in meV, each with the first atom's number of such neighbours and how their spins lie: Pu–Pu +1.56 (2 at 4.32 Å, opposed), −1.21 (4 at 6.95 Å, opposed), +1.53 (4 at 7.26 Å, half opposed).", "All of one atom's couplings add up to: Pu +1.74 meV. In such a sum each counts as positive where it favours this order. In the model, parallel spins lie 1.3 meV per spin below this order, with the structure held.", "Cooled in UppASD, the model ends in another collinear order, 6.2 meV per spin below this order. That gain is 87.7% of the cooled state's energy. In that state the Pu–Pu pairs at 4.32 Å that are opposed in this order have a mean cosine of +1.00, and the Pu–Pu pairs at 7.26 Å that are opposed in this order have a mean cosine of +1.00.", "In a classical Monte Carlo (UppASD) the cooled state orders at 43 K, against 54 K in mean field. That state isn't the collinear order that was calculated. The Curie–Weiss temperature is +17 K for these classical spins.", "The remaining notes are on the crystal's structure and ground state.", "The ground state's moments on plutonium are the spins alone, without the orbital moments that spin–orbit coupling brings. The real moments on plutonium, and their order, may be quite different, or they may vanish.", "In its magnetic order, a distortion shifts atoms by up to 0.01 Å, which is averaged out in the structure that is given.", "The ground state's band edges weren't searched for again with spin–orbit coupling, so its gap with that may be too wide."]}, "run_times": {"this_property": ["r²SCAN+rVV10 single point, 12 runs (spin-polarised): from 54 s (12 atoms, 81 k-points) to 15 min (24 atoms, 32 k-points) on 16 vCPUs, summing to 49 min.", "UppASD, classical Heisenberg Monte Carlo temperature scan with the model's ground state (4 spins and 20 couplings per cell, supercells of some thousands of spins): 25 s on 16 vCPUs (AMD EPYC).", "Together these used 13 vCPU-hours."]}}